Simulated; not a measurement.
{"property": "core-level binding energies and their shifts (XPS)", "surface": "amorphous Al₂O₃ with 7.2 F per nm²", "species": "The face's own top atoms, with nothing added.", "structure_from": "r²SCAN+rVV10 in our DFT code relaxed it.", "series": ["Core levels of amorphous Al₂O₃, changing how the surface is ended"], "slab": "The slab was cut from a glass that the learned potential PET-MAD-S 1.6 quenched from the melt, and that r²SCAN+rVV10 relaxed to zero stress. Its lower part is held, and carries three split water molecules. That potential placed the water, and annealed the slab, and r²SCAN+rVV10 then chose among several forms. The top's F atoms took the places of the hydroxyls from four split water molecules. Here its cell has 36 Al, 53 O, 8 F and 6 H in all, on 1.11 nm². This is one patch of 1.1 nm² of one glass, whose sites differ from each other and from other patches'. The clean face is metastable, as a rearranged form of a slab of 103 atoms lies about 1.2 eV lower in r²SCAN+rVV10.", "definition": "A binding energy is the energy that takes one electron out of that atom's core shell, with the other electrons relaxed and the nuclei held, as in the main line of an X-ray photoelectron spectrum (XPS). It counts from the clean face's vacuum level, with the substrate's own lines held where they are on the clean face, as spectra are aligned in practice. A measured spectrum counts from the sample's Fermi level, and so lies several eV lower, so it's the distances between the lines here, the substrate's included, that compare with one. A shift is this line less the other, so that a positive one is a higher binding energy. Its initial-state part is the change in the depth of the shell's Kohn–Sham level without a hole, and its final-state part is the rest, which is negative where the hole is better screened. Satellites, multiplets and vibrations are left out.", "method": "Plane-wave PAW DFT in VASP 6.6.1, in r²SCAN, HSE06 and PBEsol, all on that one structure, with a cutoff of 450 eV, real-space projectors, Gaussian smearing of 0.05 eV, the Γ point, and the Coulomb kernel cut off across the vacuum. The PAW files are Al_GW, O, F and H. Each energy is the difference of two self-consistent total energies, with and without the hole (ΔSCF). The hole is spherical and has no spin, and the rest of the core is frozen. The runs have no spin. The electron leaves the slab. Our own classical correction turns the thin slab, with a hole in every cell, into a thick solid with one hole. It treats the hole as a charge in a layered dielectric (after Komsa and Pasquarello, Phys. Rev. Lett. 110, 095505, 2013), whose permittivity is the slab's own answer to a field in r²SCAN. With a hole the bands' fillings are held, with few or no empty bands, so VASP's warnings of too few bands and of their order are expected. The energy is minimised until a step gains under 3 meV, or for at most 16 steps (twice, if those still gain over 30), in PBEsol from the ground state's orbitals, and then in each other functional from the last one's. That aims at the state which grows out of the ground state, though where the hole pulls an empty level down, electrons can drift into it. Charges are Bader's, from critic2, and count the hole's own. They're only a rough guide to a shift, since a hole makes its atom's basin swell, and the border between two atoms of one element moves easily. A bond here is a distance within about 0.4 Å of the sum of two covalent radii.", "scale": "The calculation gives only differences, so each functional is made to match one measured line of each element, which no shift depends on: F 1s at 694.31 eV in HF gas (as given by Beach, 1985); Al 2p3/2 at 72.7 eV from the Fermi level in aluminium (as given by Preobrajenski et al., 2021), with HSE06 made to match r²SCAN on AlCl3 gas instead; O 1s at 539.9 eV in H2O gas (as given by Ozaki et al., 2016). ", "known_errors": "Our lab check was on OH, water and small molecules on oxides, half of them on TiO₂. r²SCAN missed 14 measured shifts between two lines of one element in one sample by 0.30 eV on average, or 11% of their mean size (HSE06 by 0.31 eV and PBEsol by 0.29 eV), and by 1.1 at most, and had the right sign in 14 of the 14 of 0.2 eV or more. It missed 4 distances between lines of unlike elements by 0.34 eV on average, or 0.16% (HSE06 by 0.26 eV and PBEsol by 0.53 eV), and by 0.5 at most. That met our own marks. It had no case like this one, with such a species on this sort of substrate, so these values' errors may be larger. The scale of Al is set in a metallic crystal, and carries over to other materials less well. On such scales r²SCAN's binding energies of gases were off from measurements by -0.1 to +0.1 eV for Sn, -1.2 to -0.3 eV for Ti, -1.1 to -0.3 eV for Cr, +0.3 to +0.4 eV for Fe and +0.2 to +0.9 eV for Co (at most 0.3%), and no other element was tested. A distance between such a line and another element's has that error too, and shifts between like compounds should be surer. On the molecules by which we chose the PAW files, r²SCAN's shifts differed on average from those of all-electron PySCF, whose whole core relaxes, by 0.03 eV for F (3%; 8 molecules; 0.01 eV in the final-state part alone), 0.15 eV for Al (6%; 6 molecules; 0.09 eV in the final-state part alone) and 0.03 eV for O (2%; 8 molecules; 0.05 eV in the final-state part alone). In tests on a few insulators and semiconductors, a line moved by 0.03 eV on average and 0.16 at most with the holes twice as far apart, at the same coverage (21 holes, in PBEsol); by 0.03 eV on average and 0.10 at most with a thicker slab (9 holes, in PBEsol); by 0.01 eV on average and 0.08 at most with a finer k-mesh (15 holes, in PBEsol); by 0.03 eV on average and 0.13 at most with a cutoff of 600 eV and exact projectors (9 holes, in r²SCAN). Between our thin slabs of one compound, the distance of the substrate's own lines from each other varies by up to about 0.4 eV (0.7 in SrTiO₃). A line also depends on its structure: bonds 0.02 Å shorter moved one molecule's Hf 4f by 0.22 eV.", "substrate": {"about": "Its own lines are of a hole on one atom near the clean slab's middle, which is only 5 Å under its outermost atoms, moved by their initial-state shifts to the mean of that element's atoms there.", "binding_energy_eV": {"Al 2p3/2": {"r²SCAN": 81.18, "HSE06": 81.2, "PBEsol": 80.92}, "O 1s": {"r²SCAN": 537.72, "HSE06": 537.72, "PBEsol": 537.74}}, "standard_deviation_of_those_atoms'_levels_in_r²SCAN_eV": {"Al": 0.41, "O": 0.36}, "electronic_permittivity_in_the_slab's_middle_in_r²SCAN": 2.7}, "lines": [{"line": "F 1s", "atom": "F1", "which_is": "F bonded to 2 Al", "atoms_like_it_with_itself": 2, "bond_lengths_ang": {"Al": [1.72, 2.03]}, "height_over_the_clean_face's_outermost_heavy_atom_ang": 0.0, "binding_energy_eV": {"r²SCAN": 692.31, "HSE06": 692.25, "PBEsol": 692.24}, "in_r²SCAN": {"bader_charge_without_and_with_the_hole_e": [-0.87, -0.03], "range_of_the_like_atoms'_initial-state_shifts_from_this_one_eV": [0.0, 0.47], "correction_for_the_hole's_images_already_included_eV": 2.91}}, {"line": "F 1s", "atom": "F2", "which_is": "F bonded to 2 Al", "atoms_like_it_with_itself": 2, "bond_lengths_ang": {"Al": [1.78, 1.84]}, "height_over_the_clean_face's_outermost_heavy_atom_ang": -1.3, "binding_energy_eV": {"r²SCAN": 693.33, "HSE06": 693.26, "PBEsol": 693.23}, "in_r²SCAN": {"bader_charge_without_and_with_the_hole_e": [-0.87, -0.04], "range_of_the_like_atoms'_initial-state_shifts_from_this_one_eV": [0.0, 0.58], "correction_for_the_hole's_images_already_included_eV": 2.69}}, {"line": "Al 2p3/2", "atom": "Al3", "which_is": "Al bonded to 2 F and 2 O", "atoms_like_it_with_itself": 1, "bond_lengths_ang": {"F": [1.65, 1.72], "O": [1.79, 1.82]}, "height_over_the_clean_face's_outermost_heavy_atom_ang": -1.0, "binding_energy_eV": {"r²SCAN": 81.18, "HSE06": 81.2, "PBEsol": 80.93}, "shifts": [{"from": "the substrate's own line", "eV": {"r²SCAN": 0.0, "HSE06": 0.0, "PBEsol": 0.01}, "initial-state_part_in_r²SCAN_eV": -0.64, "final-state_part_in_r²SCAN_eV": 0.64}], "in_r²SCAN": {"bader_charge_without_and_with_the_hole_e": [2.5, 3.0], "correction_for_the_hole's_images_already_included_eV": 2.77}}, {"line": "Al 2p3/2", "atom": "Al4", "which_is": "Al bonded to 2 F and 2 O", "atoms_like_it_with_itself": 1, "bond_lengths_ang": {"F": [1.63, 1.78], "O": [1.77, 1.79]}, "height_over_the_clean_face's_outermost_heavy_atom_ang": -2.4, "binding_energy_eV": {"r²SCAN": 81.94, "HSE06": 81.96, "PBEsol": 81.66}, "shifts": [{"from": "the substrate's own line", "eV": {"r²SCAN": 0.76, "HSE06": 0.76, "PBEsol": 0.73}, "initial-state_part_in_r²SCAN_eV": 0.21, "final-state_part_in_r²SCAN_eV": 0.55}], "in_r²SCAN": {"bader_charge_without_and_with_the_hole_e": [2.5, 3.01], "correction_for_the_hole's_images_already_included_eV": 2.57}}, {"line": "O 1s", "atom": "O5", "which_is": "O bonded to 3 Al", "atoms_like_it_with_itself": 7, "bond_lengths_ang": {"Al": [1.82, 1.82, 1.89]}, "height_over_the_clean_face's_outermost_heavy_atom_ang": -2.1, "binding_energy_eV": {"r²SCAN": 537.58, "HSE06": 537.58, "PBEsol": 537.59}, "shifts": [{"from": "the substrate's own line", "eV": {"r²SCAN": -0.14, "HSE06": -0.14, "PBEsol": -0.15}, "initial-state_part_in_r²SCAN_eV": -0.46, "final-state_part_in_r²SCAN_eV": 0.32}], "in_r²SCAN": {"bader_charge_without_and_with_the_hole_e": [-1.65, -0.92], "range_of_the_like_atoms'_initial-state_shifts_from_this_one_eV": [-0.63, 0.61], "correction_for_the_hole's_images_already_included_eV": 2.65}}, {"line": "O 1s", "atom": "O6", "which_is": "O bonded to 3 Al", "atoms_like_it_with_itself": 1, "bond_lengths_ang": {"Al": [1.77, 1.82, 1.87]}, "height_over_the_clean_face's_outermost_heavy_atom_ang": -2.3, "binding_energy_eV": {"r²SCAN": 538.76, "HSE06": 538.76, "PBEsol": 538.73}, "shifts": [{"from": "the substrate's own line", "eV": {"r²SCAN": 1.04, "HSE06": 1.05, "PBEsol": 0.99}, "initial-state_part_in_r²SCAN_eV": 0.66, "final-state_part_in_r²SCAN_eV": 0.38}], "in_r²SCAN": {"bader_charge_without_and_with_the_hole_e": [-1.66, -0.93], "correction_for_the_hole's_images_already_included_eV": 2.57}}, {"line": "F 1s", "atom": "F7", "which_is": "F bonded to Al", "atoms_like_it_with_itself": 2, "bond_lengths_ang": {"Al": [1.66]}, "height_over_the_clean_face's_outermost_heavy_atom_ang": -0.5, "binding_energy_eV": {"r²SCAN": 690.53, "HSE06": 690.48, "PBEsol": 690.52}, "in_r²SCAN": {"bader_charge_without_and_with_the_hole_e": [-0.85, 0.01], "range_of_the_like_atoms'_initial-state_shifts_from_this_one_eV": [0.0, 0.67], "correction_for_the_hole's_images_already_included_eV": 2.86}}, {"line": "F 1s", "atom": "F8", "which_is": "F bonded to Al", "atoms_like_it_with_itself": 1, "bond_lengths_ang": {"Al": [1.63]}, "height_over_the_clean_face's_outermost_heavy_atom_ang": -1.5, "binding_energy_eV": {"r²SCAN": 691.86, "HSE06": 691.82, "PBEsol": 691.8}, "in_r²SCAN": {"bader_charge_without_and_with_the_hole_e": [-0.84, 0.02], "correction_for_the_hole's_images_already_included_eV": 2.69}}, {"line": "Al 2p3/2", "atom": "Al9", "which_is": "Al bonded to 2 F and 3 O", "atoms_like_it_with_itself": 1, "bond_lengths_ang": {"F": [1.66, 2.03], "O": [1.79, 1.89, 1.95]}, "height_over_the_clean_face's_outermost_heavy_atom_ang": -1.5, "binding_energy_eV": {"r²SCAN": 81.08, "HSE06": 81.1, "PBEsol": 80.81}, "shifts": [{"from": "the substrate's own line", "eV": {"r²SCAN": -0.1, "HSE06": -0.1, "PBEsol": -0.11}, "initial-state_part_in_r²SCAN_eV": -0.58, "final-state_part_in_r²SCAN_eV": 0.48}], "in_r²SCAN": {"bader_charge_without_and_with_the_hole_e": [2.52, 2.98], "correction_for_the_hole's_images_already_included_eV": 2.71}}, {"line": "Al 2p3/2", "atom": "Al10", "which_is": "Al bonded to F and 4 O", "atoms_like_it_with_itself": 1, "bond_lengths_ang": {"F": [1.78], "O": [1.8, 1.88, 1.88, 1.88]}, "height_over_the_clean_face's_outermost_heavy_atom_ang": -2.0, "binding_energy_eV": {"r²SCAN": 82.1, "HSE06": 82.1, "PBEsol": 81.8}, "shifts": [{"from": "the substrate's own line", "eV": {"r²SCAN": 0.92, "HSE06": 0.9, "PBEsol": 0.87}, "initial-state_part_in_r²SCAN_eV": 0.64, "final-state_part_in_r²SCAN_eV": 0.28}], "in_r²SCAN": {"bader_charge_without_and_with_the_hole_e": [2.51, 2.98], "correction_for_the_hole's_images_already_included_eV": 2.6}}, {"line": "Al 2p3/2", "atom": "Al11", "which_is": "Al bonded to 4 O and 2 F", "atoms_like_it_with_itself": 1, "bond_lengths_ang": {"O": [1.8, 1.91, 1.93, 1.95], "F": [1.84, 1.88]}, "height_over_the_clean_face's_outermost_heavy_atom_ang": -2.7, "binding_energy_eV": {"r²SCAN": 81.97, "HSE06": 81.95, "PBEsol": 81.63}, "shifts": [{"from": "the substrate's own line", "eV": {"r²SCAN": 0.79, "HSE06": 0.76, "PBEsol": 0.71}, "initial-state_part_in_r²SCAN_eV": 0.6, "final-state_part_in_r²SCAN_eV": 0.19}], "in_r²SCAN": {"bader_charge_without_and_with_the_hole_e": [2.53, 3.02], "correction_for_the_hole's_images_already_included_eV": 2.54}}, {"line": "Al 2p3/2", "atom": "Al12", "which_is": "Al bonded to 4 O", "atoms_like_it_with_itself": 2, "bond_lengths_ang": {"O": [1.73, 1.76, 1.79, 1.8]}, "height_over_the_clean_face's_outermost_heavy_atom_ang": -2.9, "binding_energy_eV": {"r²SCAN": 80.53, "HSE06": 80.52, "PBEsol": 80.31}, "shifts": [{"from": "the substrate's own line", "eV": {"r²SCAN": -0.65, "HSE06": -0.68, "PBEsol": -0.61}, "initial-state_part_in_r²SCAN_eV": -0.84, "final-state_part_in_r²SCAN_eV": 0.19}], "in_r²SCAN": {"bader_charge_without_and_with_the_hole_e": [2.48, 2.95], "range_of_the_like_atoms'_initial-state_shifts_from_this_one_eV": [0.0, 0.19], "correction_for_the_hole's_images_already_included_eV": 2.55}}, {"line": "Al 2p3/2", "atom": "Al13", "which_is": "Al bonded to 4 O", "atoms_like_it_with_itself": 1, "bond_lengths_ang": {"O": [1.76, 1.79, 1.8, 1.82]}, "height_over_the_clean_face's_outermost_heavy_atom_ang": -2.7, "binding_energy_eV": {"r²SCAN": 81.53, "HSE06": 81.54, "PBEsol": 81.28}, "shifts": [{"from": "the substrate's own line", "eV": {"r²SCAN": 0.35, "HSE06": 0.34, "PBEsol": 0.36}, "initial-state_part_in_r²SCAN_eV": 0.13, "final-state_part_in_r²SCAN_eV": 0.22}], "in_r²SCAN": {"bader_charge_without_and_with_the_hole_e": [2.49, 2.94], "correction_for_the_hole's_images_already_included_eV": 2.54}}], "agreement_of_the_functionals": {"shifts_whose_sign_they_agree_on": 7, "shifts_whose_sign_they_disagree_on": 0, "other_shifts_within_0.1_eV_of_zero_in_one_or_more": 2, "their_mean_span": "0.04 eV, or 7% of the shifts' mean size"}, "structure": {"about": "In Å, with z along the outward normal. The atoms with lines are numbered, and the slab's nearest atoms follow.", "cell_ang": [[10.363, 0.0, 0.0], [-0.074, 10.699, 0.0], [0.0, 0.0, 22.0]], "atoms": ["F1 0.00 0.00 0.00", "F2 0.61 4.92 -1.26", "Al3 1.10 0.87 -0.99", "Al4 -5.57 6.38 -2.40", "O5 1.21 -0.57 -2.10", "O6 -4.86 4.76 -2.26", "F7 0.10 -2.61 -0.45", "F8 -4.91 7.57 -1.49", "Al9 -0.37 -1.37 -1.45", "Al10 -0.63 3.88 -2.00", "Al11 1.65 5.20 -2.75", "Al12 -1.66 1.39 -2.91", "Al13 -3.21 4.17 -2.74", "F 2.57 1.23 -0.33", "O -1.48 -0.09 -2.04", "O -3.10 3.94 -4.47", "O -2.13 2.88 -2.10", "F -7.27 6.11 -1.96", "O -5.55 6.76 -4.14", "O -0.26 1.48 -4.02", "O 0.39 2.32 -1.76", "O -3.08 0.73 -3.82", "O 2.59 3.67 -2.65", "O -1.84 5.27 -2.34", "Al 2.51 -0.56 -3.38", "Al -6.06 3.46 -2.86", "O 0.30 4.13 -3.62", "O 2.35 5.66 -4.47", "O 0.52 6.73 -3.18", "O -1.65 -2.47 -2.44", "F 2.51 1.25 -3.23", "F -4.03 -0.72 -2.06", "Al 1.76 7.37 -4.22", "Al -2.56 -1.08 -3.18", "O -5.06 2.14 -2.57", "O -5.84 3.86 -4.60", "Al 1.26 2.50 -3.43"]}, "run_times": ["the ground state of a slab in VASP, in PBEsol and then r²SCAN and then HSE06, with its answer to a field (103 atoms): 733 s on 16 vCPUs (AMD EPYC).", "a core hole of a slab in VASP, in PBEsol and then r²SCAN and then HSE06, 15 runs (103 atoms): 322 to 994 s each on 16 vCPUs (AMD EPYC, Intel Xeon)."]}